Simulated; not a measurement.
{"formula": "YAlO3", "space_group": "P6_3/mmc", "property": "the gap in a hybrid made for molecules, with unscreened exchange at long range", "method": {"name": "a long-range corrected hybrid, starting from the crystal as relaxed in r²SCAN", "program": "dft", "settings": {"hybrid": "CAM-B3LYP"}, "run_in": "CAM-B3LYP", "as_run": ["The DFT code calculated the crystal as relaxed in r²SCAN, with no atom moved, in CAM-B3LYP, which has 19% exact exchange at short range and 65% at long range, with parameters fitted to molecules."], "in_general": "CAM-B3LYP (Yanai et al., 2004) and LC-ωPBE (Vydrov and Scuseria, 2006) lack a crystal's screening. Spin–orbit coupling and zero-point motion are left out. Allowing for those, in our tests CAM-B3LYP's gaps were 1 to 3 eV too wide in semiconductors and main-group oxides, and LC-ωPBE's 4 to 5, reaching 5 and 7 with partly filled d shells. CAM-B3LYP was within about 1 eV in alkali halides and alkaline-earth fluorides. The DFT code gives the levels and the moments. Our own scripts find the band edges, taking levels between the k-mesh's points from a like hybrid of shorter range.", "caveats": ["This hexagonal YAlO₃ follows an early report. A later study finds that compound to hold carbonate."]}, "notes": ["The DFT code calculated the crystal as relaxed in r²SCAN, with no atom moved, in CAM-B3LYP, which has 19% exact exchange at short range and 65% at long range, with parameters fitted to molecules."], "values": {"band_gap_by_CAM-B3LYP_in_eV": 8.64}, "structure": {"cell": {"a": 3.456, "c": 11.365}, "sites": [["Y", "2a", 0, 0, 0], ["Al", "2c", "1/3", "2/3", 0.25], ["O", "2b", 0, 0, 0.25], ["O", "4f", "1/3", "2/3", 0.0916]], "relaxed_in": "r²SCAN", "starting_structure": "a calculated one from the Materials Project"}, "notes_on_the_results": {"notes": ["Band gap (CAM-B3LYP): 8.64 eV, indirect, from K to Γ. The least direct gap is 9.02 eV, at Γ. r²SCAN's own gap is 4.37 eV, and its least direct gap is 4.70 eV."]}, "run_times": {"this_calculation": ["CAM-B3LYP single point (10 atoms, 72 k-points): 8 s on 16 vCPUs (AMD EPYC).", "The DFT code, double-range-separated hybrid single point with band energies (10 atoms, 72 k-points, bands at 1 k-point): 13 s on 16 vCPUs (AMD EPYC).", "Together these used 5.6 vCPU-minutes."]}}